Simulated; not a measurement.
{"subject": "Diffusion of one Au adatom on Pt(111) under 3% of biaxial compression", "series": ["Adatoms on Pt(111) under 3% of biaxial compression, in which the adatom changes", "Au adatoms on Pt(111), under strain, in which the biaxial strain changes"], "substrate": "The cell has Pt₆₄ and one adatom, in 10.77 × 10.77 Å at 60°, and is 22.3 Å high. It was cut from the fcc crystal (a = 3.926 Å in r²SCAN+rVV10), with close-packed rows along x, and its lowest 32 atoms are held. The clean slab was relaxed in each semilocal method, also from one random shake, which found nothing lower by over 0.02 eV. The lowest site's slab was also relaxed without its adatom. That found nothing lower in PBEsol and RPBE. No other reconstruction was tried, whatever the real face does.", "method": {"r²SCAN+rVV10": "Plane-wave PAW in the DFT code, with a cutoff of 570 eV (the middle of a smooth one), 3 × 3 k-points centred on Γ, Gaussian smearing of 0.15 eV extrapolated to zero, and a dipole correction. Sites and saddles were run without spin, unless a test of each found a lower magnetic state. Each site and saddle is converged to 0.03 eV/Å on DFT's own forces, and each saddle's DFT curvature along its path is negative or nearly zero, unless a doubt says otherwise. Forces had an SCF tolerance of 1e-6 eV an atom, which is looser than the default. Each energy had the default, and the program's search for lower electronic states.", "PBEsol": "Converged in the same way at its own lattice constant (-0.2%), with a cutoff of 420 eV. r²SCAN+rVV10's points didn't give its barriers, so it had a search of its own, from those paths.", "RPBE": "Converged in the same way at its own lattice constant (+1.7%), with a cutoff of 420 eV. r²SCAN+rVV10's points didn't give its barriers, so it had a search of its own, from those paths.", "search": "The learned potential PET-MAD-S v1.6.0, corrected to this case's 29 r²SCAN+rVV10 points, proposed the structures. From 6 unlike places it found 4 sites and traced 4 paths between sites, and 6 exchanges with one surface atom, of which DFT followed the lowest if it came within about 0.6 eV of the hops. Every energy here is DFT's, but which sites a saddle joins, and the stability of each point in other directions, rest on that corrected potential. An exchange that DFT didn't follow can still end far below the adatom's lowest site.", "left_out": "The energies have no zero-point or thermal part, and no spin–orbit coupling. The cell is neutral, and the surface has no defects but those named."}, "known_errors": ["No measurement on a strained, capped, alloyed or partly covered metal was compared. Against 87 measured barriers on flat faces, mostly of metals, r²SCAN+rVV10's median error is 26% (0.08 eV), more often too high than too low, which misses our mark of 20%. Between cases that share an adatom or a substrate and differ by over 0.1 eV, it has the right order in 169 of 186 pairs, with a mean error of 47% of the mean difference. The measurements have errors too, and those of different laboratories sometimes differ severalfold. On the 67 that all three have, the median errors are 25% in r²SCAN+rVV10, 26% in PBEsol and 19% in RPBE.", "Against 26 measured adsorption energies of metal atoms, nearly all on metals, r²SCAN+rVV10's median error is 26% (0.53 eV; always guessing the measured median gives 15%), and it binds too strongly in 21. That misses our mark of 10%.", "A harder search from other starts, begun on another potential, was made for 24 random cases of this sort. It changed none of 31 barriers by over 0.03 eV, and 2 more had a value in only one of the searches. Rearranged structures are only met by chance, and it met one over 0.1 eV below the usual search's lowest in 1 of those cases. In one its lowest site was 1.6 eV (20%) higher.", "In 15 random cases on flat metals, two more layers with a finer k-mesh and more vacuum changed barriers by a mean of 0.01 eV (2% of their mean size) and at most 0.03 eV, and adsorption energies by a mean of 0.04 eV (1% or less of their mean size) and at most 0.14 eV. In 1 case the larger cell gave no barrier. In one more the two cells' lowest sites were unlike structures, 2.8 eV apart.", "In 11 random cases on flat metals, a wider cell changed barriers by a mean of 0.01 eV (3% of their mean size) and at most 0.07 eV, and adsorption energies by a mean of 0.04 eV (1% of their mean size) and at most 0.11 eV. In one more the two cells' lowest sites were unlike structures, 1.1 eV apart."], "meanings": "An adsorption energy is from the clean slab and the free atom, and is negative where the atom binds. A barrier for hopping is the highest saddle on the lowest route that was found from the adatom's lowest site to a copy of it, less that site's energy. A structure counts as rearranged, and not as a site, if an atom of the slab has left its place, or if the adatom lies over 2 Å below where it would touch the slab from above (by covalent radii).", "doubts": ["Some of these results are doubtful; see the notes after them."], "energies_eV": {"barrier for hopping, in the easiest direction": {"PBEsol": 0.153, "RPBE": 0.124}, "adsorption energy": {"PBEsol": -3.032, "RPBE": -2.132}}, "not_found": ["The barrier for hopping in the easiest direction isn't given in r²SCAN+rVV10, as r²SCAN+rVV10's lowest route is at its top mostly a shift of the whole reconstructed layer, and not a move of the adatom. That route's top lies 0.15 eV above the site.", "The adsorption energy isn't given in r²SCAN+rVV10, as the adatom sets off a change of the whole top layer, which the clean slab lacks."], "agreement_between_methods": ["The barrier for hopping spans 0.029 eV among these 2 methods, or 21% of their mean size.", "The adsorption energy spans 0.900 eV among these 2 methods, or 35% of their mean size.", "They agree on the sign of each energy that more than one of them gives."], "rates_per_second": {"about": "At 25, 100, 250 and 400 °C, for crossing one copy of that saddle from the site that its barrier counts from, by transition-state theory with no tunnelling or recrossing. The prefactors haven't been checked against measurements, and an error of 0.1 eV in a barrier changes a rate 49-fold at 25 °C and 5.6-fold at 400 °C.", "hopping, in the easiest direction": {"prefactor": "6.2e12, 7.8e12, 1.1e13, 1.4e13 (assumed to be kT/h, so these rates may be tenfold off or more)", "note": "The barrier is under 3 kT from 250 °C in RPBE, and from 400 °C in PBEsol. The motion is then no longer by separate hops, and the rate is only a scale.", "PBEsol": "1.6e10, 6.7e10, 3.7e11, 1.0e12", "RPBE": "5.0e10, 1.6e11, 7.0e11, 1.7e12", "fastest_over_slowest": "3.1, 2.5, 1.9, 1.6"}}, "sites_and_saddles_in_r²SCAN+rVV10": {"lowest site": {"nearest_neighbours_A": "2 Pt at 2.66, 1 Pt at 2.71", "height_over_the_clean_slab's_outermost_atom_A": 2.21, "most_displaced_atom_of_the_slab": "Pt, by 0.93 Å, with its neighbours 1 Pt at 2.67, 1 Pt at 2.68, 2 Pt at 2.69, 1 Pt at 2.70, 1 Pt at 2.71, 2 Pt at 2.76, 1 Pt at 3.10 Å", "adatom's_Bader_charge_e": 0.03, "adatom's_Hirshfeld_moment_muB": 0.0, "change_in_the_work_function_eV": -0.55, "atoms_around_the_adatom_A": "Au 0.00 0.00 0.00; Pt 1.29 -0.86 -2.16; Pt -0.10 1.54 -2.16; Pt -1.46 -0.84 -2.13; Pt 2.61 1.51 -2.16; Pt -0.09 -3.17 -2.16; Pt -2.79 1.51 -2.16"}, "saddle of the hop, whose barrier isn't given": {"energy_over_the_lowest_site_eV": 0.15, "place": "0.3 Å from an hcp hollow (above an atom of the second layer)", "nearest_neighbours_A": "2 Pt at 2.67, 1 Pt at 2.69", "height_over_the_clean_slab's_outermost_atom_A": 2.17, "most_displaced_atom_of_the_slab": "Pt, by 0.34 Å", "adatom's_Bader_charge_e": 0.05, "adatom's_Hirshfeld_moment_muB": 0.0, "change_in_the_work_function_eV": -0.5, "adatom's_rough_share_of_the_motion_along_the_path": 0.03, "atoms_around_the_adatom_A": "Au 0.00 0.00 0.00; Pt 1.38 0.73 -2.16; Pt -1.38 0.73 -2.16; Pt 0.00 -1.64 -2.14; Pt 0.00 3.06 -2.15; Pt 2.71 -1.62 -2.16; Pt -2.71 -1.62 -2.16"}, "other site 1": {"energy_over_the_lowest_site_eV": 0.064, "place": "an fcc hollow (above no atom of the second layer)", "nearest_neighbours_A": "3 Pt at 2.66", "height_over_the_clean_slab's_outermost_atom_A": 2.11, "most_displaced_atom_of_the_slab": "Pt, by 0.06 Å", "adatom's_Bader_charge_e": 0.05, "adatom's_Hirshfeld_moment_muB": 0.0, "change_in_the_work_function_eV": -0.52, "atoms_around_the_adatom_A": "Au 0.00 0.00 0.00; Pt -1.39 -0.80 -2.12; Pt 1.39 -0.80 -2.13; Pt 0.00 1.60 -2.13; Pt 2.70 1.56 -2.12; Pt 0.00 -3.12 -2.12; Pt -2.70 1.56 -2.12"}, "other site 2": {"energy_over_the_lowest_site_eV": 0.019, "nearest_neighbours_A": "2 Pt at 2.66, 1 Pt at 2.72", "height_over_the_clean_slab's_outermost_atom_A": 2.23, "most_displaced_atom_of_the_slab": "Pt, by 0.98 Å, with its neighbours 2 Pt at 2.69, 2 Pt at 2.71, 1 Au at 2.72, 2 Pt at 2.73, 2 Pt at 2.77, 1 Pt at 3.17 Å", "adatom's_Bader_charge_e": 0.02, "adatom's_Hirshfeld_moment_muB": 0.0, "change_in_the_work_function_eV": -0.55, "atoms_around_the_adatom_A": "Au 0.00 0.00 0.00; Pt 0.12 -1.53 -2.17; Pt -1.27 0.87 -2.17; Pt 1.46 0.84 -2.14; Pt -2.59 -1.50 -2.16; Pt 2.81 -1.50 -2.17; Pt 0.10 3.18 -2.17"}, "other site 3": {"energy_over_the_lowest_site_eV": 0.142, "place": "an hcp hollow (above an atom of the second layer)", "nearest_neighbours_A": "3 Pt at 2.68", "height_over_the_clean_slab's_outermost_atom_A": 2.16, "most_displaced_atom_of_the_slab": "Pt, by 0.04 Å", "adatom's_Bader_charge_e": 0.06, "adatom's_Hirshfeld_moment_muB": 0.0, "change_in_the_work_function_eV": -0.5, "atoms_around_the_adatom_A": "Au 0.00 0.00 0.00; Pt 0.00 -1.59 -2.16; Pt 1.38 0.79 -2.16; Pt -1.38 0.79 -2.16; Pt -2.71 -1.56 -2.15; Pt 2.71 -1.56 -2.15; Pt 0.00 3.12 -2.15"}}, "in_the_other_searches": {"PBEsol": {"lowest site": {"place": "an fcc hollow (above no atom of the second layer)", "nearest_neighbours_A": "3 Pt at 2.66", "size_of_the_adatom's_moment_muB": 0.0}, "saddle of the easiest hop": {"place": "a bridge", "nearest_neighbours_A": "2 Pt at 2.60, 1 Pt at 3.06", "size_of_the_adatom's_moment_muB": 0.0}}, "RPBE": {"lowest site": {"place": "an fcc hollow (above no atom of the second layer)", "nearest_neighbours_A": "3 Pt at 2.73", "size_of_the_adatom's_moment_muB": 0.0}, "saddle of the easiest hop": {"place": "a bridge", "nearest_neighbours_A": "2 Pt at 2.67, 1 Pt at 3.17", "size_of_the_adatom's_moment_muB": 0.0}}}, "clean_surface": {"work_function_eV": {"r²SCAN+rVV10": 5.86, "PBEsol": 5.83, "RPBE": 5.59}, "top_layer's_d_band_centre_from_the_Fermi_level_eV": {"r²SCAN+rVV10": {"Pt": -2.46}}}, "free_atom": {"moment_muB": {"r²SCAN+rVV10": 1.0, "PBEsol": 1.0, "RPBE": 1.0}}, "notes_on_the_results": {"doubts": ["At the lowest site one of the slab's atoms has moved by 0.9 Å, so the adatom is partly embedded or the surface has buckled under it.", "At the lowest site an atom far from the adatom has moved by 0.9 Å, so its energy probably depends on the cell's size.", "At the other site 2 an atom far from the adatom has moved by 1.0 Å, so its energy probably depends on the cell's size.", "For the saddle of the hop, other site 1, other site 3 and clean slab, the program warned in r²SCAN+rVV10 that it couldn't rule out a lower magnetic state."]}, "run_times": ["r²SCAN+rVV10 relaxation of a bulk metal in the DFT code (1 atoms): 10 s on 8 vCPUs (AMD EPYC).", "r²SCAN+rVV10 relaxation of a clean slab (64 atoms): 1,157 s on 16 vCPUs (AMD EPYC).", "search for sites and paths on the learned potential PET-MAD-S v1.6.0 (65 atoms): 1,224 s on 8 vCPUs (AMD EPYC).", "r²SCAN+rVV10 single points that steer the search in the DFT code, 3 runs (65 atoms): 18 to 28 s each on one H100.", "search for sites and paths on the learned potential PET-MAD-S v1.6.0, corrected to the DFT points so far, 10 runs (65 atoms): 110 to 765 s each on 8 vCPUs (AMD EPYC, Intel Xeon).", "r²SCAN+rVV10 points that settle a minimum, and its search for lower states, in the DFT code, 4 runs (65 atoms): 45 to 99 s each on one H100.", "r²SCAN+rVV10 points that settle a saddle, and its search for lower states, in the DFT code, 4 runs (65 atoms): 47 to 109 s each on one H100.", "r²SCAN+rVV10 single point of a clean slab, with the search for lower states, in the DFT code (64 atoms): 2,560 s on 16 vCPUs (Intel Xeon).", "r²SCAN+rVV10 states of a free atom in the DFT code (1 atoms): 41 s on 8 vCPUs (AMD EPYC).", "PBEsol relaxation of a bulk metal in the DFT code (1 atoms): 7 s on 8 vCPUs (AMD EPYC).", "PBEsol relaxation of a clean slab, 2 runs (64 atoms): 22 to 291 s each on 16 vCPUs (AMD EPYC, Intel Xeon 6975P-C).", "PBEsol single point of a clean slab, with the search for lower states, in the DFT code (64 atoms): 291 s on 16 vCPUs (AMD EPYC 9755).", "PBEsol states of a free atom in the DFT code (1 atoms): 10 s on 8 vCPUs (AMD EPYC).", "PBEsol points that settle a minimum, and its search for lower states, in the DFT code, 3 runs (65 atoms): 32 to 42 s each on one H100.", "PBEsol points that settle a saddle, and its search for lower states, in the DFT code, 4 runs (65 atoms): 24 to 53 s each on one H100.", "PBEsol single points that steer the search in the DFT code (65 atoms): 12 s on one H100.", "RPBE relaxation of a bulk metal in the DFT code (1 atoms): 8 s on 8 vCPUs (AMD EPYC).", "RPBE relaxation of a clean slab, 2 runs (64 atoms): 16 to 419 s each on 16 vCPUs (AMD EPYC, Intel Xeon 6975P-C).", "RPBE single point of a clean slab, with the search for lower states, in the DFT code (64 atoms): 223 s on 16 vCPUs (AMD EPYC).", "RPBE states of a free atom in the DFT code (1 atoms): 9 s on 8 vCPUs (AMD EPYC).", "RPBE points that settle a minimum, and its search for lower states, in the DFT code, 3 runs (65 atoms): 35 to 43 s each on one H100.", "RPBE points that settle a saddle, and its search for lower states, in the DFT code, 4 runs (65 atoms): 31 to 52 s each on one H100.", "RPBE single points that steer the search in the DFT code (65 atoms): 11 s on one H100.", "r²SCAN+rVV10 relaxation of a clean slab (64 atoms): 12 s on one H100.", "r²SCAN+rVV10 single point of a clean slab, with the search for lower states, in the DFT code (64 atoms): 103 s on one H100.", "PBEsol relaxation of a clean slab (64 atoms): 10 s on one H100.", "PBEsol single point of a clean slab, with the search for lower states, in the DFT code (64 atoms): 18 s on one H100.", "RPBE relaxation of a clean slab (64 atoms): 12 s on one H100.", "RPBE single point of a clean slab, with the search for lower states, in the DFT code (64 atoms): 19 s on one H100."]}